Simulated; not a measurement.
{"formula": "V2CAs", "space_group": "P6_3/mmc", "property": "the elastic constants, and the bulk, shear and Young's moduli, in a hybrid", "method": {"name": "small strains in a hybrid, starting from the crystal as relaxed in r²SCAN0", "program": "dft", "run_in": "r²SCAN0", "as_run": ["The DFT code strained the relaxed crystal in r²SCAN0. Its stresses are corrected for a coarse k-mesh by runs of r²SCAN. r²SCAN has next to no gap there, so a second coarse mesh checks that correction. With unscreened exchange a metal's shear constants may be further off."], "in_general": "The crystal is strained slightly along each independent direction, in the hybrid that relaxed it and its own magnetic order. Each cell's atoms are relaxed on a coarse k-mesh, and r²SCAN's change of stress on a fine one corrects for that, except in a magnetic or correlated insulator, or where a strain nearly closes r²SCAN's gap. The moduli are Hill's means at 0 K. The DFT code relaxes the crystal and each strained cell's atoms, and gives the stresses. Our own scripts combine them and fit the constants.", "caveats": ["Those differ slightly, which adds to the error of any difference between the runs, and can by itself fail a check."]}, "notes": ["The DFT code strained the relaxed crystal in r²SCAN0. Its stresses are corrected for a coarse k-mesh by runs of r²SCAN. r²SCAN has next to no gap there, so a second coarse mesh checks that correction. With unscreened exchange a metal's shear constants may be further off."], "structure": {"cell": {"a": 3.082, "c": 11.072}, "sites": [["V", "4f", "1/3", "2/3", 0.5923], ["C", "2a", 0, 0, 0], ["As", "2c", "1/3", "2/3", 0.25]], "relaxed_in": "r²SCAN0", "starting_structure": "a calculated one from the Materials Project"}, "values": {"bulk_modulus_in_GPa": 244, "shear_modulus_in_GPa": 157, "Young's_modulus_in_GPa": 387}, "notes_on_the_results": {"notes": ["Elastic constants in GPa (atoms relaxed under strains of about 2%, x along a and y in the plane of a and b): C₁₁ = 408, C₁₂ = 145, C₁₃ = 162, C₃₃ = 446, C₄₄ = 201.", "A polycrystal, by Hill's mean: bulk modulus 244 GPa, shear modulus 157 GPa, Young's modulus 387 GPa, Poisson's ratio 0.24.", "With 243 k-points on the coarse mesh in place of 192, the bulk and shear moduli are 244 and 154 GPa, and single strains' stiffnesses move by up to 2%.", "Held at r²SCAN0's lattice and not its own, and with its atoms relaxed, r²SCAN gives a bulk modulus of 250 GPa and a shear modulus of 145 GPa."], "on_the_method": {"caveats": ["With 243 k-points on the coarse mesh in place of 192, the bulk and shear moduli are 244 and 154 GPa, and single strains' stiffnesses move by up to 2%."]}}, "run_times": {"this_calculation": ["r²SCAN relaxation in a fixed cell for the elastic constants, 5 runs (8 atoms, 2,904 k-points): from 12 s (3 steps) to 84 s (5 steps) on 16 vCPUs (AMD EPYC), summing to 3.0 min.", "r²SCAN0 relaxation in a fixed cell for the elastic constants, 4 runs (8 atoms, 192 k-points): from 63 s (4 steps) to 3.8 min (5 steps) on 16 vCPUs, summing to 10 min.", "r²SCAN single point for the elastic constants, 8 runs (8 atoms): from 3 s (192 k-points) to 6 s (243 k-points) on 4 vCPUs (AMD EPYC), summing to 37 s.", "r²SCAN single point for the elastic constants, 2 runs (8 atoms, 2,904 k-points): 12 s each on 4 vCPUs (AMD EPYC).", "r²SCAN single point for the elastic constants, 2 runs (8 atoms, 2,904 k-points): 13 to 24 s each on 16 vCPUs.", "r²SCAN0 single point for the elastic constants, 4 runs (8 atoms, 243 k-points): 74 to 98 s each on 16 vCPUs, summing to 5.5 min.", "Together these used 5.2 vCPU-hours."]}}